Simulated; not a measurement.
{"formula": "GdAl", "space_group": "Pbcm", "property": "surface energy and work function", "of": {"face": "(1 0 0)", "termination": "Gd, with Al at 0.28 Å beneath it as cut"}, "method": {"name": "r²SCAN on a slab", "program": "dft", "known_error": "In our r²SCAN tests on four faces of Fe and Ni, work functions were 0.25 to 1.0 eV too low, and Fe's mean surface energy matched measurement; other magnets' are untested."}, "notes": ["The slab was started in the crystal's magnetic order, and no other was tried at the face.", "The surface stress is rough: in our test on one face of a metal, it went from 0.8 to 1.9 N/m with the mesh and the thickness.", "The moments are sizes, for each element's outermost atoms, however deep those lie. Each is within a sphere whose radius is about 0.4 of its atom's shortest bond, so a change in that bond at the face changes the value by that alone.", "The cut breaks 36.8 Gd–Al (3.11 to 3.53 Å) and 6.1 Gd–Gd (3.44 Å) bonds per nm², for the two new faces together.", "The slab is bare and stoichiometric. A learned potential (PET-OMat, with Tb for Gd) chose its cut and starting positions, from which r²SCAN relaxed it. A reconstruction may have been missed, and no other thickness was tried.", "The remaining notes are on the crystal's structure and ground state.", "r²SCAN can choose the wrong magnetic order in a metal."], "caution": "The crystal's structure or ground state is in some doubt; see the notes after the results.", "structure": {"cell": {"a": 5.93, "b": 11.573, "c": 5.637}, "sites": [["Gd", "4d", 0.1087, 0.1672, 0.25], ["Gd", "4d", 0.3442, 0.4811, 0.25], ["Al", "4c", 0.5873, 0.25, 0], ["Al", "4d", 0.1557, 0.9002, 0.25]], "relaxed_in": "r²SCAN", "starting_structure": "a calculated one from the Open Quantum Materials Database", "slab": {"atoms": 32, "thickness_A": 11.9, "surface_cell": {"a": 5.64, "b": 11.57, "gamma": 90.0}}}, "values": {"surface_energy_J_per_m2": 1.27, "work_function_eV": 3.42, "tensile_surface_stress_averaged_over_directions_N_per_m": 0.9, "outer_atoms_move_out_from_slab_middle_A": {"Gd": -0.13}, "moment_within_spheres_of_topmost_atoms_μB": {"Gd": 7.64}, "their_moment_within_spheres_in_the_crystal_μB": {"Gd": 7.3}}, "ground_state": {"method": "r²SCAN", "program": "dft", "energy_above_hull_meV_per_atom": 26, "magnetic_order": "ferromagnetic", "kind_of_order_is_decided_in_this_method": false}, "notes_on_the_results": {"notes": ["Another cut of this face gives 1.19 J/m².", "The remaining notes are on the crystal's structure and ground state.", "The magnetic order is undecided, since the lowest states are too close to rank with confidence."]}, "run_times": {"this_property": ["The learned potential PET-OMat, first guess at the structure, which DFT may not use (16 atoms): 9 s on 4 vCPUs (Intel Xeon).", "The learned potential PET-OMat, screening and relaxations of candidate slabs, 3 runs (at most 96 atoms): from 52 s (1 face) to 3.7 min (15 faces) on 16 vCPUs (AMD EPYC), summing to 5.7 min.", "r²SCAN relaxation in a fixed cell, 4 runs (spin-polarised, cell with vacuum): from 41 s (16 atoms, 49 k-points, 5 steps) to 92 s (32 atoms, 21 k-points, 5 steps) on 16 vCPUs (AMD EPYC), summing to 4.9 min.", "r²SCAN single point, 7 runs (spin-polarised): from 47 s (16 atoms, 100 k-points, cell with vacuum) to 1.9 min (16 atoms, 650 k-points) on 16 vCPUs (AMD EPYC), summing to 8.9 min.", "Together these used 5.2 vCPU-hours.", "These runs were for 4 cuts of its faces together."]}}